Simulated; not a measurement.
{"formula": "SrPd4CuSn2", "space_group": "R-3m", "property": "electric field gradients and quadrupole couplings", "method": {"name": "r²SCAN", "program": "our DFT code", "known_error": "In our tests on 74 crystals, 83 quadrupole couplings of various elements lay typically 10% from the measured ones, and within 25% four times in five, though small ones can be far off."}, "notes": ["The gradients are for atoms at rest. Vzz is the tensor's principal value of largest size. A coupling is the size of eQVzz/h, for the isotope's tabulated quadrupole moment Q (Stone, IAEA, INDC(NDS)-0833, 2021). A site's number counts its element's sites in the structure's order.", "Spin–orbit coupling is left out, which can move the gradients at and beside Sn. In our tests it moved some heavy elements' by next to nothing, and Bi's in Bi₂Se₃ by over half."], "caution": "Some of these results are doubtful; see the notes after them.", "structure": {"cell": {"a": 4.469, "c": 27.113}, "sites": [["Sr", "3a", 0, 0, 0], ["Pd", "6c", 0, 0, 0.1348], ["Pd", "6c", 0, 0, 0.4076], ["Cu", "3b", 0, 0, 0.5], ["Sn", "6c", 0, 0, 0.236]], "relaxed_in": "r²SCAN", "starting_structure": "a calculated one from the Alexandria database"}, "values": {"sites": {"Sr": {"Vzz_1e21_V_per_m2": -2.97, "asymmetry": 0.0, "isotope": "87Sr", "quadrupole_coupling_size_MHz": 21.9, "highest_NQR_line_MHz": 3.65}, "Pd1": {"Vzz_1e21_V_per_m2": 3.35, "asymmetry": 0.0, "isotope": "105Pd", "quadrupole_coupling_size_MHz": 53.5, "highest_NQR_line_MHz": 16.0}, "Pd2": {"Vzz_1e21_V_per_m2": 1.39, "asymmetry": 0.0, "isotope": "105Pd", "quadrupole_coupling_size_MHz": 22.2, "highest_NQR_line_MHz": 6.65}, "Cu": {"Vzz_1e21_V_per_m2": -1.36, "asymmetry": 0.0, "Vzz_axis": "along c (towards a neighbouring Pd)", "isotope": "63Cu", "quadrupole_coupling_size_MHz": 7.24, "highest_NQR_line_MHz": 3.62}, "Sn": {"Vzz_1e21_V_per_m2": 8.82, "asymmetry": 0.0}}}, "ground_state": {"method": "r²SCAN", "program": "our DFT code", "energy_above_hull_meV_per_atom": 65, "magnetic_order": "none"}, "notes_on_the_results": {"notes": ["At Cu, a coarser mesh of k-points changes the gradient by 6%.", "By Löwdin's projections, Cu's d orbitals hold 9.79 electrons, and dxy + dx²−y² − (dxz + dyz)/2 − dz² is −0.01, with z along the axis of Vzz. These counts move charge from anions to cations, so they compare only between sites with like neighbours, and to about 0.03 electron. A positive imbalance makes Vzz more positive, but uneven p orbitals, which aren't counted, often outweigh it.", "The gradient at Pd1 and Pd2 is what is left of large parts that cancel. In our repeats of gradients over 0.3 × 10²¹ V/m² that passed our other checks, our DFT code's and VASP's sizes differed by over a quarter at 3 of 36 sites of Pd and 12 of 55 of Pt.", "At Sr, Pd1, Pd2 and Sn, a coarser mesh of k-points may change the gradient by up to a quarter, or by 0.04 × 10²¹ V/m² where it is small."]}, "run_times": {"this_property": ["Our DFT code, r²SCAN single point with electric field gradients, 2 runs (8 atoms): 14 s (1,372 k-points) and 23 s (2,700 k-points) on 16 vCPUs (AMD EPYC).", "Our DFT code, r²SCAN single point (8 atoms, 722 k-points): 37 s on 4 vCPUs (AMD EPYC).", "Together these used 12 vCPU-minutes."]}}